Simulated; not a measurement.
{"molecule": "Ga(allyl)Me", "what": "The cross section and rate for the ionisation of (allyl)(methyl)gallium by electrons, with its polarisability, in the gas", "formula": "C4H8Ga", "ligands": {"allyl": "allyl", "Me": "methyl"}, "about": "Each species is calculated as one molecule in vacuum, in its lowest form found. Molecules are chosen to fill series, and some have never been made.", "series": ["The ions of M(allyl)Me, in the gas", "The ions of GaMeX, in the gas", "The ions of Ga(allyl)₂₋ₙMeₙ, in the gas", "The ions of Ga(allyl)Meₙ, in the gas"], "method": {"structure": "The lowest form found of the neutral, a doublet, from starts that the learned potential OrbMol-v2 proposed. It was relaxed in ωB97X-D3(BJ), in PySCF.", "cross_section": "The binary-encounter-Bethe (BEB) model of Kim and Rudd (Phys. Rev. A 50, 3954), a formula with no fitted constant, on the binding and kinetic energies of Hartree–Fock orbitals from PySCF 2.15.1. Those are in def2-TZVP. The level with the largest share (99%) of the orbital that ωB97X-D3(BJ)'s ion lacks is moved to ωB97M-V's vertical ionisation energy, as is any that lies above that, and the others keep Hartree–Fock's energies, which are often too deep. The rates depend strongly on those levels, so they're rougher than the peak. It's the total over all the ions that a collision gives, but leaves out excitation followed by autoionisation. Orbitals of like energies are listed together. Atoms beyond Ne have that basis uncontracted, and SBKJC core potentials, after Huo and Kim (Chem. Phys. Lett. 319, 576). Ionisation from those cores is left out.", "on_G₀W₀'s_levels": "The same sum, on ωB97X-D3(BJ)'s orbitals in that basis, with their binding energies from PySCF's G₀W₀ (density-fitted, by analytic continuation), and with no level moved. Each estimates a band of the photoelectron spectrum, without spin–orbit coupling, though beyond about 20 eV a real band often breaks up into satellites. Levels that DFT puts deeper than 40 eV only keep DFT's energies, and are marked so. A level's make-up is Löwdin's, in the free atoms' orbitals. Each spin has levels of its own, which only roughly stand for the ion's multiplets.", "dipole_and_polarisability": "ωB97M-V without its VV10 term, in PySCF, with all electrons in x2c-TZVPPall and diffuse functions. The polarisability is the electronic part alone, from the dipole in small static fields."}, "checks_against_measurements": ["On 13 measured peak cross sections of main-group molecules (etchants, CO2 and halides of Si, Ga, Ge and Sn), BEB on Hartree–Fock's levels is off by a mean of 1.54 Å² (20.6%), and it misses the limits that were set beforehand (20% in values, 50% in their differences, and 85% of those with the right sign). Its mean signed error is -9.8%, and its largest is 3.71 Å². Its differences between related molecules are 38% off, and 10 of the 11 that are clearly not zero have the right sign. On those 13, BEB on G₀W₀'s levels is off by 22.7%, and misses the limits too. On 7 more (alcohols, oxides of nitrogen and C2H2), which are too few to judge, the two are off by 12.5% and 20.6%, or 16.1% and 19.5% with a rough value for SiMe4.", "The rates, and the cross sections away from the peak, aren't checked.", "On 240 measured photoelectron bands up to 20 eV, of 50 small closed-shell molecules with no metal (matched in order), G₀W₀ is off by a mean of 0.24 eV (1.6%) and at most 1.0 eV, which passes the limit of 3% that was set beforehand. On 58 measured first bands of closed shells, many with heavy atoms, G₀W₀ is off by a mean of 0.15 eV (1.3%) and at most 0.5 eV, which passes the limit of 3% that was set beforehand. Radicals' aren't checked.", "On 16 measured polarisabilities (of hydrides, halides, three metallocenes and OsO4), ωB97M-V is off by a mean of 0.31 Å³ (3.6%), which passes the limit of 6% that was set beforehand, as do its trends. It had no case like this one, so this counts as unchecked."], "vertical_ionisation_energy_eV": {"ωB97M-V": 6.89, "PBE0-D3(BJ)": 6.86, "r²SCAN-D4": 6.91, "B2GP-PLYP-D3(BJ)": 6.82, "CCSD(T)": 6.86}, "Hartree–Fock_orbitals_[binding_eV,kinetic_eV,electrons]": [[7.5, 24.5, 1, "moved to the ionisation energy"], [8.6, 30.5, 1], [9.4, 29.5, 1], [11.0, 30.0, 1], [11.6, 30.9, 1], [13.3, 30.3, 2], [14.2, 29.5, 3], [14.7, 25.6, 4], [15.1, 24.2, 1], [15.9, 31.1, 2], [17.3, 27.2, 2], [20.4, 32.7, 2], [24.7, 38.4, 3], [25.2, 38.0, 1], [28.8, 45.0, 2], [31.4, 349.1, 10], [122.6, 166.8, 6], [178.6, 88.6, 2], [305.3, 435.9, 8]], "BEB_cross_section_Å²": {"8 eV": 0.214, "10 eV": 0.776, "12 eV": 1.52, "15 eV": 2.84, "20 eV": 5.86, "30 eV": 10.0, "50 eV": 13.4, "70 eV": 13.9, "100 eV": 13.4, "200 eV": 10.6, "500 eV": 6.34, "1000 eV": 3.91}, "its_peak": {"eV": 70, "Å²": 13.9}, "BEB_rate_coefficient_for_Maxwellian_electrons_m³_per_s": {"kT = 2 eV": {"value": 9.2e-16, "with_the_methods'_highest_and_lowest_ionisation_energies": [9.1e-16, 9.5e-16]}, "kT = 3 eV": {"value": 4.9e-15, "with_the_methods'_highest_and_lowest_ionisation_energies": [4.9e-15, 5e-15]}, "kT = 5 eV": {"value": 2.4e-14, "with_the_methods'_highest_and_lowest_ionisation_energies": [2.4e-14, 2.4e-14]}, "kT = 10 eV": {"value": 1.1e-13, "with_the_methods'_highest_and_lowest_ionisation_energies": [1.1e-13, 1.1e-13]}}, "on_G₀W₀'s_levels": {"G₀W₀_levels_[binding_eV,kinetic_eV,electrons,make-up]": [[7.0, 27.2, 1, "43% Ga 4p, 28% C 2p"], [8.6, 32.7, 1, "81% C 2p"], [9.0, 32.2, 1, "79% C 2p"], [10.6, 31.6, 1, "80% C 2p"], [10.9, 32.6, 1, "80% C 2p"], [12.5, 31.3, 2, "56% C 2p, 38% H 1s"], [13.2, 32.8, 2, "64% C 2p, 32% H 1s"], [13.6, 26.7, 2, "60% C 2p, 23% H 1s"], [13.9, 26.9, 4, "59% C 2p, 30% H 1s"], [14.6, 30.0, 2, "69% C 2p, 22% H 1s"], [15.9, 27.9, 2, "66% C 2p, 27% H 1s"], [18.4, 33.8, 2, "37% C 2p, 33% H 1s"], [21.6, 47.5, 3, "47% C 2s, 29% H 1s"], [22.0, 46.1, 1, "48% C 2s, 31% H 1s"], [25.1, 268.9, 2, "72% Ga 3d"], [25.3, 146.2, 2, "44% C 2s, 35% Ga 3d"], [25.6, 341.9, 8, "96% Ga 3d"], [104.8, 165.7, 6, "100% Ga 3p", "DFT's"], [155.6, 87.9, 2, "99% Ga 3s", "DFT's"], [279.4, 435.5, 8, "99% C 1s", "DFT's"]], "BEB_cross_section_Å²": {"8 eV": 0.165, "10 eV": 0.715, "12 eV": 1.49, "15 eV": 3.16, "20 eV": 6.55, "30 eV": 11.2, "50 eV": 14.6, "70 eV": 15.2, "100 eV": 14.6, "200 eV": 11.6, "500 eV": 6.95, "1000 eV": 4.3}, "its_peak": {"eV": 70, "Å²": 15.2}, "BEB_rate_coefficient_for_Maxwellian_electrons_m³_per_s": {"kT = 2 eV": 8.9e-16, "kT = 3 eV": 5.1e-15, "kT = 5 eV": 2.6e-14, "kT = 10 eV": 1.2e-13}, "agreement": "Its first level, at 7.03 eV, is 2% above ωB97M-V's vertical ionisation energy. Its peak is 9% above that on Hartree–Fock's levels, and its rate at kT = 3 eV is 4% above theirs."}, "in_ωB97M-V": {"dipole_moment_D": 0.69, "mean_polarisability_Å³": 13.8}, "atoms_in_ωB97X-D3(BJ)_Å": "Ga 0.000 0.000 0.000; C -1.255 1.584 -0.021; C -0.287 2.672 -0.352; C 0.492 3.316 0.532; H -2.030 1.453 -0.790; H -1.727 1.715 0.962; H -0.151 2.893 -1.419; H 0.406 3.130 1.609; H 1.220 4.066 0.210; C 1.095 -0.312 -1.637; H 0.448 -0.255 -2.529; H 1.850 0.489 -1.712; H 1.613 -1.281 -1.630", "run_times": ["ωB97X-D3(BJ) relaxations of a neutral species, with its vibrations, and its single points in four functionals and with spin–orbit coupling, and its ions at that structure, its Hartree–Fock orbitals and its dipole in small fields, in PySCF (13 atoms): 1,222 s on 4 vCPUs (AMD EPYC).", "ωB97X-D3(BJ) single points of a neutral and its cation, with the neutral's Hartree–Fock orbitals and G0W0 levels, in PySCF (13 atoms): 118 s on 4 vCPUs (AMD EPYC)."]}